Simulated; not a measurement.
{"formula": "NbCr2", "space_group": "Fd-3m", "property": "the formation energy and the cohesive energy", "method": {"name": "the RPA on formation and cohesion, starting from the crystal as relaxed in r²SCAN", "program": "VASP 6.6.1", "as_run": ["VASP calculated the energy by the RPA, with exact exchange, on r²SCAN's orbitals, for the structure that r²SCAN relaxed, and moved no atom."], "by_quantity": ["formation energy, cohesive energy: RPA"], "in_general": "Exact exchange plus correlation in the random-phase approximation (RPA), on r²SCAN's orbitals, for the relaxed crystal, its elements and most free atoms, without vibrations. It takes metals and magnets. In our tests it missed 41 measured formation enthalpies by 0.05 eV per atom on average, and r²SCAN by 0.07. Twelve light insulators' cohesive energies were 0.1 to 0.4 eV per atom below the measurements in Goldzak et al. (2022). VASP gives the exchange and correlation energies. In a second check, our DFT code repeats them for the crystal and most elements, but no free atom. Our own scripts combine and extrapolate runs with several cutoffs, k-meshes, boxes and frozen cores.", "caveats": ["The error is judged from the changes with the k-mesh and from tests against a second program. The cohesive energy's error also has an allowance for the free atoms, which is largest, and partly a guess, for an open d shell. Both errors leave out the RPA's own error.", "The RPA's orbitals, r²SCAN's and not PBEsol's, were chosen here partly because they matched measured energies and volumes slightly better, in tests that may have included this crystal."]}, "notes": ["VASP calculated the energy by the RPA, with exact exchange, on r²SCAN's orbitals, for the structure that r²SCAN relaxed, and moved no atom.", "The error is judged from the changes with the k-mesh and from tests against a second program. The cohesive energy's error also has an allowance for the free atoms, which is largest, and partly a guess, for an open d shell. Both errors leave out the RPA's own error. Between two forms of one formula the elements cancel, which usually leaves an error of 0.01 to 0.025 eV per atom. The calculations went as far as 64 k-points for NbCr₂, with reduced cutoffs on the finest mesh."], "structure": {"origin_choice": 2, "cell": {"a": 6.914}, "sites": [["Nb", "8a", 0.125, 0.125, 0.125], ["Cr", "16d", 0.5, 0.5, 0.5]], "relaxed_in": "r²SCAN", "starting_structure": "a measured one from the Crystallography Open Database"}, "values": {"formation_energy_by_the_RPA_in_eV_per_atom": -0.07, "cohesive_energy_by_the_RPA_in_eV_per_atom": 4.8}, "notes_on_the_results": {"notes": ["Formation energy by the RPA: −0.07 ± 0.05 eV per atom, from bcc Nb (space group Im-3m) and antiferromagnetic bcc Cr (space group Im-3m), whose energies were found beforehand. r²SCAN makes the moments of metallic Cr too large, so the magnetic part of its energy is the RPA's on PBEsol's orbitals, which in VASP lowers the metal's energy by 0.10 eV for each Cr atom. Solid Nb is as r²SCAN+rVV10 relaxed it, and Cr as PBE did.", "r²SCAN itself gives a formation energy of 0.151 eV per atom.", "Cohesive energy by the RPA: 4.80 ± 0.12 eV per atom, from free atoms, without zero-point motion. For comparison, it gives 7.0 ± 0.3 for bcc Nb and 3.62 for antiferromagnetic bcc Cr, in eV per atom.", "r²SCAN itself gives a cohesive energy of 4.32 eV per atom."], "on_the_method": {"uncertainty_of_the_calculation": {"formation energy": "0.05 eV per atom", "cohesive energy": "0.12 eV per atom"}}}, "run_times": {"this_calculation": ["Choice of k-meshes: 2 s on 4 vCPUs (AMD EPYC).", "VASP, r²SCAN ground state (6 atoms, 12×12×12 k-mesh): 81 s on 16 vCPUs (AMD EPYC).", "VASP, RPA@r²SCAN total energy with its ground state (6 atoms, 3×3×3 k-mesh, 460 eV cutoff, all bands, 307 eV response cutoff): 22 min on 32 vCPUs (Intel Xeon).", "VASP, RPA@r²SCAN total energy at reduced cutoffs with its ground state, 2 runs (6 atoms, 380 eV cutoff, bands to 220 eV, 150 eV response cutoff): 2.2 min (3×3×3 k-mesh) and 5.4 min (32 k-points) on 16 vCPUs.", "VASP, RPA@r²SCAN total energy at reduced cutoffs with its ground state (6 atoms, 4×4×4 k-mesh, 380 eV cutoff, bands to 220 eV, 150 eV response cutoff): 8.4 min on 32 vCPUs (AMD EPYC).", "Together these used 19 vCPU-hours."]}}